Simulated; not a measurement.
{"formula": "CsIn2MoF8", "space_group": "P-1", "property": "orbital make-up of the electronic states", "method": {"name": "r²SCAN+U (U = 2.7 eV on Mo), with Löwdin's projections of the states", "program": "our DFT code", "known_error": "In our tests on eleven compounds of Cr to Ni, VASP's U, which acts on other orbitals than our DFT code's, gave the d states 1 to 9 points more of the valence edge, in one made the lowest empty state another band's, and moved the d states' centre up by up to 0.4 eV and the anion's p down by up to 0.6 in the five where those were compared, while another choice of orbitals often changes a share by 10 to 60% of itself."}, "notes": ["Our DFT code projects the states on free atoms' orbitals, made orthogonal by Löwdin's method, and our own script averages over energy, so counts and shares are approximate.", "A shell's centre is the mean energy of the middle 80% of its filled states, over all its element's atoms, and its marks are the means around their 10% and 90% points. Its count includes its share of the bonds, so a formally empty shell has one too.", "What a shell has below the lowest energy that is counted, as in the 2s bands of N, O and F, is left out, so its count can be short.", "Energies are from the valence-band top, and states are counted down to −12 eV, or −17 for Cs 5p and In 5s. A shell may have gaps between its marks, so its centre is a mean and needn't be a level. Weight in a distant band can pull a mark far out, and the centre too.", "The U lowers the filled states of the shell that it acts on and raises the empty ones, so these figures depend on its size.", "The shares of the highest filled and the lowest empty state are means over any states that are degenerate with them. Those within 0.3 eV can differ, since a flatter band nearby can outweigh that state.", "The rest of the states lies in shells that aren't named, such as most elements' outer s, or in no orbital, as between the atoms. Most metals' empty p shells aren't projected on, so their neighbours' counts and shares take in part of that weight.", "The empty d shell of Cs isn't projected on, so the other atoms' shares take in part of that weight.", "These states are calculated without spin–orbit coupling, which would split Cs 5p and In 5p.", "The remaining notes are on the crystal's structure and ground state.", "The gap in r²SCAN+U may be too narrow, but a U on Mo or W can also open a gap in a crystal that is really a metal.", "r²SCAN+U can choose the wrong magnetic order, or give one to a crystal that really has none."], "caution": "The crystal's structure or ground state is in some doubt; see the notes after the results.", "values": {"filled_shells": {"Cs 5p": {"electrons_per_atom": 6.0, "centre_eV": -6.35, "lower_mark_eV": -6.6, "upper_mark_eV": -5.5}, "In 5s": {"electrons_per_atom": 0.8, "centre_eV": -3.9, "lower_mark_eV": -6.8, "upper_mark_eV": -0.8}, "In 5p": {"electrons_per_atom": 0.8, "centre_eV": -3.37, "lower_mark_eV": -6.0, "upper_mark_eV": -0.8}, "Mo 4d": {"electrons_per_atom": 3.8, "centre_eV": -2.37, "lower_mark_eV": -5.9, "upper_mark_eV": -0.1}, "F 2p": {"electrons_per_atom": 5.6, "centre_eV": -3.91, "lower_mark_eV": -5.7, "upper_mark_eV": -2.5}}, "shares_within_0.3_eV_of_the_valence_band_top_percent": {"Mo 4d": 63, "F 2p": 31, "In 5p": 2, "In 5s": 1, "the rest": 3}, "shares_within_0.3_eV_of_the_conduction_band_bottom_percent": {"In 5s": 51, "F 2p": 14, "In 5p": 13, "Mo 4d": 6, "the rest": 16}, "shares_of_the_highest_filled_state_percent": {"Mo 4d": 55, "F 2p": 36, "In 5s": 3, "In 5p": 3, "the rest": 3}, "shares_of_the_lowest_empty_state_percent": {"In 5s": 45, "In 5p": 16, "F 2p": 13, "the rest": 26}}, "structure": {"cell": {"a": 5.104, "b": 5.831, "c": 8.388, "alpha": 80.48, "beta": 86.92, "gamma": 77.93}, "sites": [["Cs", "1a", 0, 0, 0], ["In", "2i", 0.4145, 0.3998, 0.6448], ["Mo", "1b", 0, 0, 0.5], ["F", "2i", 0.0662, 0.2546, 0.6324], ["F", "2i", 0.1358, 0.7305, 0.688], ["F", "2i", 0.3574, 0.9648, 0.3712], ["F", "2i", 0.4424, 0.2984, 0.8813]], "relaxed_in": "r²SCAN+U (U = 2.7 eV on Mo)", "starting_structure": "a calculated one from the Alexandria database"}, "ground_state": {"method": "r²SCAN+U", "program": "our DFT code", "energy_above_hull_meV_per_atom": 64, "magnetic_order": "antiferromagnetic"}, "notes_on_the_results": {"notes": ["The highest energy at which Cs 5p holds most of the states is −6.21 eV, with no empty range between that and the next filled states.", "The remaining notes are on the crystal's structure and ground state.", "The lowest calculated mixture of competing phases rests on the fitted energy of Mo, with which that metal's compounds are usually off by 0.1 eV for each of its atoms, and seldom by over 0.3. Alloys and other metal-rich compounds of Mo are left out in r²SCAN+U, and one of them might lower the mixture."]}, "run_times": {"this_property": ["Our DFT code, r²SCAN+U single point with density of states (24 atoms, 45 k-points, 490-point k-mesh for the density of states, spin-polarised): 6.2 min on 16 vCPUs (Intel Xeon)."]}}